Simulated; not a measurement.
{"material": "Rh(111) on ZrO₂(210) (polar orthorhombic hafnia structure)", "family": "metal films on oxides and halides", "design": {"metal": "Rh(111)", "substrate": "o-ZrO2(210)"}, "interface": "Rh(111) on ZrO₂(210) (polar orthorhombic hafnia structure)", "metal_structure": "fcc", "model": "A clean film on a clean face, at 0 K. It is strained to a common cell with at least six of its atoms to a layer, and never to a smaller one or a multiple of that, even where the two lattices match, so it usually meets the face at many different sites. The work of adhesion is the work to part them, or twice the metal's surface energy if that is less. The contact angle follows from it by the Young–Dupré equation.", "method": "r²SCAN+rVV10 with PAW at 450 eV, in the DFT code. The learned potential PET-MAD searched for the face's reconstruction and the film's placing, and DFT relaxed the lowest that it found, with the ceramic's lower half held and the film's outer layers rigid. There is no dipole correction. Each material's crystal and surface energy, and an insulator's band edges, were calculated once beforehand, and aren't among this design's timed runs.", "check_against_measurements": {"summary": "The work of adhesion was compared with published wetting, mostly read at second hand (Harding 1970, Ogino 1973, Li 1992, Gladkikh 2015, and others). Nearly all is of liquid drops, whose works were divided by 0.78, the median ratio of the liquids' measured tensions to the calculated surface energies. On 46 pairs, changes were 0.73 J/m² off, against 0.84 for predicting none, but changes of substrate alone were no better than predicting none, and Fe, Co and Ni on silica came out about 1 J/m² too low. So the least change is supported only for a change of metal. A single contact angle, fitted to all pairs, does better, at 0.60. Pairs that reacted in the laboratory were left out, though some are allowed here, such as Ti on MgO. The angle was not scored, and the height and the barrier are unchecked. Three pairs that were found later, on Y₂O₃ and BaTiO₃, were missed by 0.4 to 0.6 J/m², and leave those figures nearly as they are. Only 16 of the listed crystals were compared, so the rest are unchecked, as are films of Sb, Bi and compounds.", "properties": {"work of adhesion": {"bar": "missed, with an error in a change of 0.73 J/m² where at most 0.45 was allowed, and 73% of signs right where 80% were needed", "least_change_taken_as_resolved": "0.8 J/m²"}}, "failed": {"a work of adhesion's change between two substrates": "an error in a change of 0.68 J/m², against a bar of 0.45 and 0.60 for predicting no change"}}, "known_limit": "The work to part is the strained film's, while the metal's surface energy is the unstrained one. The contact angle, the cap on the work of adhesion and any interface energy therefore mix the two, and may be biased where the strain changes the film's area by over 5%, as it does in this cell. The size of that bias wasn't calculated.", "work_of_adhesion_J_per_m2": 1.38, "work_to_part_J_per_m2": 1.38, "work_to_part_before_sides_relax_J_per_m2": 1.96, "work_to_part_by_PET_MAD_J_per_m2": 0.93, "given_back_as_sides_relax_J_per_m2": {"film": 0.18, "ceramic": 0.39}, "contact_angle_degrees": 119, "metal_surface_energy_J_per_m2": 2.67, "ceramic_surface_energy_mean_of_both_faces_J_per_m2": 1.75, "first_layer_above_highest_ceramic_atom_angstrom": 1.83, "first_layer_to_nearest_ceramic_atom": {"Rh–O": {"least_angstrom": 2.01, "mean_angstrom": 2.79, "film_atoms": 20, "film_atoms_near_the_least": 6, "near_means_within_angstrom": 0.35}, "Rh–Zr": {"least_angstrom": 2.66, "mean_angstrom": 3.21, "film_atoms": 20, "film_atoms_near_the_least": 6, "near_means_within_angstrom": 0.35}}, "in_the_top_angstrom_of_a_cell_of_the_bare_face": "4 O and 2 Zr", "area_angstrom2": 116.1, "film_principal_strains": [-0.016, -0.051], "angle_as_laid_between_film_shortest_in_plane_bond_and_face_shortest_repeat_degrees": 0.0, "k_mesh": [5, 1, 1], "electron_barrier_with_HSE06_edges_eV": 2.53, "ceramic_HSE06_gap_on_its_mesh_eV": 5.52, "barrier_range_over_the_middle_atoms_eV": 0.62, "barrier_definition": "The bulk's HSE06 conduction edge, lined up on the electrostatic potential at the slab's middle atoms, less the slab's r²SCAN+rVV10 Fermi level. The range is the span of those atoms' line-ups. That span is between single sites of a thin, relaxed slab, and isn't the mean's error. In 173 test designs the innermost atoms alone moved the mean by at most about 0.25 eV.", "bulk_HSE06_and_r2SCAN_edges_seconds_on_16_CPUs": 137, "crystals": ["ZrO₂ is indexed in Pca21, with a = 5.271 Å, b = 5.061 Å, c = 5.084 Å, as DFT relaxed it. It started from the Materials Project's entry mp-556605, which PET-MAD relaxed first."], "structure_relaxed_by_PET_MAD": {"cell_angstrom": [[0.0, 5.084, 0.0], [-22.826, 0.0, 0.0], [0.0, 0.0, 28.522]], "elements": ["O", "O", "Zr", "Zr", "Zr", "Zr", "O", "O", "O", "O", "O", "O", "O", "O", "O", "O", "O", "O", "Zr", "Zr", "Zr", "Zr", "O", "O", "O", "O", "Zr", "Zr", "Zr", "Zr", "O", "O", "O", "O", "O", "O", "O", "O", "O", "O", "O", "O", "Zr", "Zr", "Zr", "Zr", "O", "O", "O", "O", "Zr", "Zr", "Zr", "Zr", "O", "O", "O", "O", "O", "O", "O", "O", "O", "O", "O", "O", "Zr", "Zr", "Zr", "Zr", "O", "O", "O", "O", "Zr", "Zr", "Zr", "Zr", "O", "O", "O", "O", "O", "O", "O", "O", "O", "O", "O", "O", "Zr", "Zr", "Zr", "Zr", "O", "O", "Rh", "Rh", "Rh", "Rh", "Rh", "Rh", "Rh", "Rh", "Rh", "Rh", "Rh", "Rh", "Rh", "Rh", "Rh", "Rh", "Rh", "Rh", "Rh", "Rh", "Rh", "Rh", "Rh", "Rh", "Rh", "Rh", "Rh", "Rh", "Rh", "Rh", "Rh", "Rh", "Rh", "Rh", "Rh", "Rh", "Rh", "Rh", "Rh", "Rh", "Rh", "Rh", "Rh", "Rh", "Rh", "Rh", "Rh", "Rh", "Rh", "Rh", "Rh", "Rh", "Rh", "Rh", "Rh", "Rh", "Rh", "Rh", "Rh", "Rh", "Rh", "Rh", "Rh", "Rh", "Rh", "Rh", "Rh", "Rh", "Rh", "Rh", "Rh", "Rh", "Rh", "Rh", "Rh", "Rh", "Rh", "Rh", "Rh", "Rh"], "positions_angstrom": [[-1.14, 0.905, 5.537], [-12.553, 0.905, 5.537], [-11.19, 2.089, 6.309], [-22.603, 2.089, 6.309], [-5.427, 0.148, 6.143], [-16.84, 0.148, 6.143], [-6.975, 1.186, 5.5], [-18.388, 1.186, 5.5], [-3.834, 1.357, 6.306], [-15.247, 1.357, 6.306], [-3.708, 3.948, 6.546], [-15.121, 3.948, 6.546], [-9.582, 0.937, 6.485], [-20.995, 0.937, 6.485], [-9.53, 3.463, 6.622], [-20.943, 3.463, 6.622], [-6.193, 3.498, 6.89], [-17.606, 3.498, 6.89], [-7.883, 2.297, 6.917], [-19.296, 2.297, 6.917], [-2.206, 0.11, 7.046], [-13.618, 0.11, 7.046], [-0.918, 3.475, 7.254], [-12.331, 3.475, 7.254], [-5.745, 0.954, 7.963], [-17.158, 0.954, 7.963], [-4.341, 2.63, 7.973], [-15.754, 2.63, 7.973], [-9.827, 4.919, 8.22], [-21.24, 4.919, 8.22], [-0.275, 0.998, 8.043], [-11.688, 0.998, 8.043], [-8.247, 1.211, 8.626], [-19.659, 1.211, 8.626], [-8.144, 3.771, 8.846], [-19.556, 3.771, 8.846], [-2.832, 1.285, 8.72], [-14.245, 1.285, 8.72], [-2.765, 3.809, 9.026], [-14.178, 3.809, 9.026], [-10.61, 3.28, 9.332], [-22.022, 3.28, 9.332], [-1.084, 2.549, 9.271], [-12.496, 2.549, 9.271], [-6.64, 0.007, 9.559], [-18.053, 0.007, 9.559], [-5.507, 3.253, 9.575], [-16.92, 3.253, 9.575], [-10.066, 0.71, 10.315], [-21.49, 0.748, 10.324], [-8.907, 2.489, 10.357], [-20.333, 2.519, 10.376], [-3.012, 0.01, 10.619], [-14.405, 0.026, 10.624], [-4.898, 0.734, 10.607], [-16.307, 0.743, 10.597], [-1.351, 1.28, 10.888], [-12.755, 1.27, 10.892], [-1.208, 3.83, 11.184], [-12.665, 3.806, 11.166], [-7.365, 1.223, 11.098], [-18.78, 1.243, 11.083], [-7.296, 3.764, 11.295], [-18.716, 3.777, 11.29], [-3.722, 3.413, 11.742], [-15.164, 3.49, 11.891], [-5.615, 2.479, 11.64], [-17.036, 2.479, 11.64], [-11.108, -0.043, 11.918], [-22.547, 0.053, 11.921], [-9.869, 3.311, 11.962], [-21.295, 3.423, 11.999], [-3.062, 0.783, 12.693], [-14.503, 0.83, 12.687], [-1.937, 2.588, 12.75], [-13.28, 2.572, 12.787], [-7.503, 4.93, 12.958], [-18.93, 4.98, 12.938], [-9.345, 0.762, 13.052], [-20.729, 0.914, 13.04], [-5.901, 1.072, 13.276], [-17.285, 1.039, 13.239], [-5.824, 3.645, 13.348], [-17.308, 3.597, 13.372], [-0.368, 1.409, 13.288], [-11.813, 1.269, 13.308], [-0.41, 3.898, 13.771], [-11.751, 3.752, 13.648], [-8.336, 3.446, 14.196], [-19.818, 3.686, 14.274], [-10.162, 2.469, 13.892], [-21.549, 2.576, 13.911], [-4.33, 4.843, 13.863], [-15.74, 4.758, 13.761], [-3.136, 3.18, 14.267], [-14.44, 3.202, 14.475], [-12.327, 3.122, 16.424], [-12.339, 5.673, 16.403], [-14.623, 4.355, 16.337], [-16.958, 3.066, 16.44], [-14.702, 6.899, 16.083], [-16.99, 5.625, 16.319], [-19.239, 4.318, 16.103], [-21.515, 3.089, 16.567], [-19.242, 6.863, 16.461], [-21.514, 5.609, 16.444], [-23.68, 4.35, 15.765], [-26.005, 3.085, 16.28], [-23.742, 6.863, 16.387], [-26.016, 5.622, 16.435], [-28.345, 4.391, 16.476], [-30.604, 3.146, 16.099], [-28.302, 6.924, 16.357], [-30.581, 5.695, 16.464], [-10.066, 4.418, 16.456], [-10.05, 6.938, 16.522], [-10.863, 3.121, 18.647], [-10.861, 5.656, 18.664], [-13.145, 4.394, 18.649], [-15.427, 3.117, 18.634], [-13.147, 6.937, 18.588], [-15.393, 5.669, 18.396], [-17.72, 4.382, 18.565], [-19.974, 3.098, 18.66], [-17.695, 6.913, 18.666], [-19.981, 5.627, 18.612], [-22.294, 4.376, 18.672], [-24.552, 3.112, 18.545], [-22.282, 6.907, 18.66], [-24.541, 5.64, 18.636], [-26.818, 4.374, 18.622], [-29.135, 3.103, 18.603], [-26.825, 6.93, 18.581], [-29.106, 5.655, 18.647], [-31.391, 4.382, 18.62], [-31.379, 6.934, 18.658], [-9.355, 3.108, 20.834], [-9.355, 5.65, 20.834], [-11.637, 4.379, 20.834], [-13.92, 3.108, 20.834], [-11.637, 6.921, 20.834], [-13.92, 5.65, 20.834], [-16.202, 4.379, 20.834], [-18.485, 3.108, 20.834], [-16.202, 6.921, 20.834], [-18.485, 5.65, 20.834], [-20.767, 4.379, 20.834], [-23.05, 3.108, 20.834], [-20.767, 6.921, 20.834], [-23.05, 5.65, 20.834], [-25.332, 4.379, 20.834], [-27.615, 3.108, 20.834], [-25.332, 6.921, 20.834], [-27.615, 5.65, 20.834], [-29.898, 4.379, 20.834], [-29.898, 6.921, 20.834], [-12.398, 3.108, 23.022], [-12.398, 5.65, 23.022], [-14.681, 4.379, 23.022], [-16.963, 3.108, 23.022], [-14.681, 6.921, 23.022], [-16.963, 5.65, 23.022], [-19.246, 4.379, 23.022], [-21.528, 3.108, 23.022], [-19.246, 6.921, 23.022], [-21.528, 5.65, 23.022], [-23.811, 4.379, 23.022], [-26.093, 3.108, 23.022], [-23.811, 6.921, 23.022], [-26.093, 5.65, 23.022], [-28.376, 4.379, 23.022], [-30.659, 3.108, 23.022], [-28.376, 6.921, 23.022], [-30.659, 5.65, 23.022], [-10.115, 4.379, 23.022], [-10.115, 6.921, 23.022]]}, "structure_relaxed_by_DFT": {"cell_angstrom": [[0.0, 5.084, 0.0], [-22.826, 0.0, 0.0], [0.0, 0.0, 28.522]], "elements": ["O", "O", "Zr", "Zr", "Zr", "Zr", "O", "O", "O", "O", "O", "O", "O", "O", "O", "O", "O", "O", "Zr", "Zr", "Zr", "Zr", "O", "O", "O", "O", "Zr", "Zr", "Zr", "Zr", "O", "O", "O", "O", "O", "O", "O", "O", "O", "O", "O", "O", "Zr", "Zr", "Zr", "Zr", "O", "O", "O", "O", "Zr", "Zr", "Zr", "Zr", "O", "O", "O", "O", "O", "O", "O", "O", "O", "O", "O", "O", "Zr", "Zr", "Zr", "Zr", "O", "O", "O", "O", "Zr", "Zr", "Zr", "Zr", "O", "O", "O", "O", "O", "O", "O", "O", "O", "O", "O", "O", "Zr", "Zr", "Zr", "Zr", "O", "O", "Rh", "Rh", "Rh", "Rh", "Rh", "Rh", "Rh", "Rh", "Rh", "Rh", "Rh", "Rh", "Rh", "Rh", "Rh", "Rh", "Rh", "Rh", "Rh", "Rh", "Rh", "Rh", "Rh", "Rh", "Rh", "Rh", "Rh", "Rh", "Rh", "Rh", "Rh", "Rh", "Rh", "Rh", "Rh", "Rh", "Rh", "Rh", "Rh", "Rh", "Rh", "Rh", "Rh", "Rh", "Rh", "Rh", "Rh", "Rh", "Rh", "Rh", "Rh", "Rh", "Rh", "Rh", "Rh", "Rh", "Rh", "Rh", "Rh", "Rh", "Rh", "Rh", "Rh", "Rh", "Rh", "Rh", "Rh", "Rh", "Rh", "Rh", "Rh", "Rh", "Rh", "Rh", "Rh", "Rh", "Rh", "Rh", "Rh", "Rh"], "positions_angstrom": [[-1.14, 0.905, 5.537], [-12.553, 0.905, 5.537], [-11.19, 2.089, 6.309], [-22.603, 2.089, 6.309], [-5.427, 0.148, 6.143], [-16.84, 0.148, 6.143], [-6.975, 1.186, 5.5], [-18.388, 1.186, 5.5], [-3.834, 1.357, 6.306], [-15.247, 1.357, 6.306], [-3.708, 3.948, 6.546], [-15.121, 3.948, 6.546], [-9.582, 0.937, 6.485], [-20.995, 0.937, 6.485], [-9.53, 3.463, 6.622], [-20.943, 3.463, 6.622], [-6.193, 3.498, 6.89], [-17.606, 3.498, 6.89], [-7.883, 2.297, 6.917], [-19.296, 2.297, 6.917], [-2.206, 0.11, 7.046], [-13.618, 0.11, 7.046], [-0.918, 3.475, 7.254], [-12.331, 3.475, 7.254], [-5.745, 0.954, 7.963], [-17.158, 0.954, 7.963], [-4.341, 2.63, 7.973], [-15.754, 2.63, 7.973], [-9.827, 4.919, 8.22], [-21.24, 4.919, 8.22], [-0.275, 0.998, 8.043], [-11.688, 0.998, 8.043], [-8.247, 1.211, 8.626], [-19.659, 1.211, 8.626], [-8.144, 3.771, 8.846], [-19.556, 3.771, 8.846], [-2.832, 1.285, 8.72], [-14.245, 1.285, 8.72], [-2.765, 3.809, 9.026], [-14.178, 3.809, 9.026], [-10.61, 3.28, 9.332], [-22.022, 3.28, 9.332], [-1.084, 2.549, 9.271], [-12.496, 2.549, 9.271], [-6.64, 0.007, 9.559], [-18.053, 0.007, 9.559], [-5.507, 3.253, 9.575], [-16.92, 3.253, 9.575], [-10.083, 0.719, 10.293], [-21.495, 0.746, 10.308], [-8.909, 2.486, 10.352], [-20.33, 2.511, 10.372], [-3.006, 0.028, 10.614], [-14.407, 0.028, 10.622], [-4.894, 0.75, 10.576], [-16.305, 0.745, 10.577], [-1.343, 1.282, 10.877], [-12.759, 1.274, 10.889], [-1.216, 3.833, 11.181], [-12.661, 3.808, 11.149], [-7.369, 1.226, 11.084], [-18.778, 1.243, 11.076], [-7.294, 3.77, 11.286], [-18.71, 3.776, 11.291], [-3.754, 3.483, 11.796], [-15.16, 3.489, 11.877], [-5.628, 2.475, 11.638], [-17.035, 2.474, 11.638], [-11.114, -0.034, 11.908], [-22.537, 0.049, 11.916], [-9.849, 3.346, 11.949], [-21.291, 3.422, 11.981], [-3.079, 0.83, 12.657], [-14.514, 0.84, 12.671], [-1.93, 2.585, 12.742], [-13.292, 2.57, 12.762], [-7.519, 4.923, 12.957], [-18.936, 4.964, 12.944], [-9.346, 0.79, 13.001], [-20.729, 0.903, 13.004], [-5.892, 1.044, 13.223], [-17.276, 1.024, 13.206], [-5.865, 3.609, 13.364], [-17.294, 3.578, 13.384], [-0.37, 1.404, 13.275], [-11.821, 1.268, 13.296], [-0.389, 3.9, 13.781], [-11.769, 3.753, 13.629], [-8.38, 3.495, 14.223], [-19.806, 3.666, 14.261], [-10.17, 2.475, 13.854], [-21.546, 2.565, 13.893], [-4.328, 4.794, 13.778], [-15.747, 4.766, 13.753], [-3.096, 3.198, 14.27], [-14.425, 3.209, 14.468], [-12.322, 3.122, 16.35], [-12.335, 5.662, 16.351], [-14.616, 4.362, 16.279], [-16.965, 3.083, 16.363], [-14.684, 6.904, 16.1], [-16.961, 5.642, 16.299], [-19.239, 4.336, 16.107], [-21.504, 3.106, 16.496], [-19.23, 6.878, 16.367], [-21.512, 5.625, 16.38], [-23.696, 4.351, 15.803], [-26.012, 3.096, 16.279], [-23.743, 6.88, 16.344], [-26.031, 5.637, 16.348], [-28.342, 4.383, 16.385], [-30.622, 3.133, 16.126], [-28.313, 6.919, 16.321], [-30.584, 5.678, 16.39], [-10.066, 4.407, 16.393], [-10.053, 6.92, 16.449], [-10.853, 3.116, 18.578], [-10.854, 5.651, 18.599], [-13.134, 4.388, 18.58], [-15.423, 3.112, 18.561], [-13.139, 6.929, 18.536], [-15.398, 5.661, 18.395], [-17.712, 4.376, 18.507], [-19.971, 3.092, 18.59], [-17.693, 6.916, 18.592], [-19.974, 5.633, 18.534], [-22.279, 4.374, 18.604], [-24.54, 3.101, 18.511], [-22.268, 6.908, 18.599], [-24.531, 5.631, 18.533], [-26.82, 4.376, 18.543], [-29.122, 3.103, 18.53], [-26.824, 6.919, 18.53], [-29.1, 5.651, 18.582], [-31.381, 4.382, 18.564], [-31.375, 6.926, 18.58], [-9.35, 3.105, 20.771], [-9.35, 5.647, 20.771], [-11.632, 4.376, 20.771], [-13.915, 3.105, 20.771], [-11.632, 6.918, 20.771], [-13.915, 5.647, 20.771], [-16.197, 4.376, 20.771], [-18.48, 3.105, 20.771], [-16.197, 6.918, 20.771], [-18.48, 5.647, 20.771], [-20.762, 4.376, 20.771], [-23.045, 3.105, 20.771], [-20.762, 6.918, 20.771], [-23.045, 5.647, 20.771], [-25.328, 4.376, 20.771], [-27.61, 3.105, 20.771], [-25.328, 6.918, 20.771], [-27.61, 5.647, 20.771], [-29.893, 4.376, 20.771], [-29.893, 6.918, 20.771], [-12.393, 3.105, 22.958], [-12.393, 5.647, 22.958], [-14.676, 4.376, 22.958], [-16.958, 3.105, 22.958], [-14.676, 6.918, 22.958], [-16.958, 5.647, 22.958], [-19.241, 4.376, 22.958], [-21.523, 3.105, 22.958], [-19.241, 6.918, 22.958], [-21.523, 5.647, 22.958], [-23.806, 4.376, 22.958], [-26.088, 3.105, 22.958], [-23.806, 6.918, 22.958], [-26.088, 5.647, 22.958], [-28.371, 4.376, 22.958], [-30.654, 3.105, 22.958], [-28.371, 6.918, 22.958], [-30.654, 5.647, 22.958], [-10.11, 4.376, 22.958], [-10.11, 6.918, 22.958]]}, "run_times": ["search of a film's placings with PET-MAD (176 atoms): 132 s on 16 vCPUs (Intel Xeon).", "r²SCAN+rVV10 relaxation of a slab, 5 runs (80 to 176 atoms): 37 to 651 s each on 16 vCPUs (AMD EPYC).", "r²SCAN+rVV10 levels of a slab (176 atoms): 111 s on 16 vCPUs (AMD EPYC)."]}